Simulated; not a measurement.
{"material": "amorphous As₂₃Se₄₁Te₃₆", "family": "selector and phase-change alloys", "design": {"base": "Se", "second": "As", "second_percent": 23, "third": "Te", "third_percent": 36, "fourth": null, "fourth_percent": 0}, "nominal_atomic_percent": {"As": 23.0, "Se": 41.0, "Te": 36.0}, "method": "One cell of this glass, which learned potentials quenched from the melt and DFT then relaxed. One cell's values scatter about the glass's. The melts were cooled under a load, which was chosen to bring six trial glasses near their measured densities. So fast a quench leaves more disorder than a real glass has, and the composition may really crystallise or unmix. VASP then calculated the cells in r²SCAN+rVV10 at one k-point, without spin. A cell counts as relaxed if no force is over 0.15 eV/Å. A learned potential proposes how the ions follow a strain or a field, and directions in which it slides are pinned. That can leave one cell's modulus a fifth too high. The moduli are Voigt's averages, an upper bound. Neighbours are counted within 0.4 Å of the sum of their covalent radii but not across four-membered rings, and their means are over the atoms. The mean bond length averages each kind of bond's median. The formation energy is from the elements' crystals and molecules, whose runs had their own cutoff and k-meshes, with no correction. The electrons' responses are plain r²SCAN's. The spectrum is of independent electrons on a finer mesh, with the empty bands raised by HSE06's shift. Tauc's line is fitted where α is 100,000 to 400,000 per cm. The index is at 1550 nm, from that spectrum alone. The index leaves out the defects' absorption, below the Tauc gap or under 0.25 eV in r²SCAN. A nearly gapless cell's index can be a fifth from the others'.", "check_against_measurements": {"summary": "Against measurements on chalcogenide films and glasses, this method's mean error, and its root-mean-square error in a change, were: density 3% low and 4% (32 cases, and 1 with no value); Young's modulus 14% low and 20% (32 cases); index 7% high and 11% (18 cases); dielectric constant κ 4% high and 24% (8 cases, and 2 with no value); Tauc gap 22% low and 29% (27 cases). Over amorphous materials of all sorts, they were 1% high and 2% for 50 bond lengths, and 1% high and 13% for 53 coordination numbers. Between like materials the Tauc gap did no better than predicting no change. There were too few cases to judge dielectric constant κ. No formation energy or thermal conductivity was compared.", "properties": {"density": {"bar": "met", "least_change_taken_as_resolved": "10%"}, "Young's modulus": {"bar": "missed, with an error in a change of 20%, against a bar of 13% and 44% for predicting no change", "least_change_taken_as_resolved": "22%"}, "refractive index": {"bar": "missed, with an error in a change of 11%, against a bar of 3.5% and 22% for predicting no change", "least_change_taken_as_resolved": "13%"}, "mean bond length": {"bar": "missed, with an error in a change of 2.7% among films, against a bar of 2% and 22% for predicting no change", "least_change_taken_as_resolved": "4%"}, "mean coordination number": {"bar": "missed, with an error in a change of 13% (15% among films), against a bar of 10% and 69% for predicting no change", "least_change_taken_as_resolved": "17%"}}, "failed": {"Tauc gap, between like materials": "an error in a change of 29%, against a bar of 9% and 24% for predicting no change"}}, "atoms_in_the_cell": {"As": 24, "Se": 42, "Te": 37}, "density_g_per_cm3": 5.003, "youngs_modulus_gpa": 17.565, "mean_coordination": 2.311, "mean_bond_length_angstrom": 2.562, "formation_energy_ev_per_atom": 0.039, "refractive_index": 3.668, "tauc_gap_ev": 0.985, "bulk_modulus_gpa": 14.812, "shear_modulus_gpa": 6.744, "hse06_gap_between_levels_at_gamma_ev": 0.806, "failures": ["It gave no response to a field. Its Born charges missed their sum rule by over 0.1 e an atom, as a stalled run's can, and it is left out."], "structure_from_the_learned_potential": {"cubic_cell_side_angstrom": 14.771, "positions_angstrom": {"As": [[4.176, 10.546, 8.031], [2.046, 7.399, 0.063], [6.947, 8.87, 6.223], [12.372, 6.367, 7.613], [12.956, 10.105, 5.913], [0.991, 8.502, 7.036], [7.276, 13.621, 5.801], [13.045, 11.862, 11.281], [14.535, 2.405, 13.98], [9.692, 1.198, 0.563], [9.046, 2.714, 9.481], [9.29, 4.498, 13.941], [14.047, 8.624, 12.44], [8.027, 1.927, 11.606], [13.194, 1.866, 4.948], [2.228, 10.22, 11.2], [11.334, 12.252, 0.918], [6.103, 1.842, 4.827], [6.525, 8.995, 14.066], [1.482, 14.501, 5.189], [0.938, 13.917, 13.279], [9.66, 13.501, 8.4], [4.54, 14.753, 13.357], [12.534, 3.424, 9.184]], "Se": [[5.603, 10.993, 0.345], [14.519, 2.274, 11.541], [11.015, 12.747, 12.35], [6.679, 0.235, 10.479], [3.693, 2.029, 4.634], [13.948, 3.521, 3.35], [13.704, 5.536, 9.5], [14.562, 11.652, 13.163], [4.5, 7.78, 6.965], [13.619, 9.156, 8.063], [9.613, 14.327, 6.13], [11.508, 9.892, 0.468], [13.243, 0.391, 14.494], [0.94, 5.571, 1.15], [6.591, 10.673, 7.832], [4.754, 14.25, 0.93], [8.126, 9.031, 10.683], [6.755, 14.499, 3.675], [0.465, 0.051, 11.034], [3.116, 12.969, 12.578], [0.051, 12.858, 6.3], [6.537, 4.363, 6.359], [4.182, 6.295, 14.743], [7.423, 1.956, 0.883], [6.118, 0.743, 6.955], [10.599, 0.71, 9.466], [10.98, 3.234, 0.259], [4.33, 9.569, 10.237], [11.663, 12.162, 3.315], [2.61, 12.93, 3.784], [10.567, 7.391, 8.89], [11.732, 12.317, 8.328], [11.459, 4.116, 7.155], [12.152, 9.606, 11.311], [14.672, 2.071, 6.835], [10.686, 3.893, 10.76], [2.022, 1.699, 14.198], [6.531, 3.712, 12.032], [0.115, 9.119, 4.881], [14.534, 0.377, 3.549], [0.87, 8.256, 10.661], [2.417, 9.011, 1.838]], "Te": [[0.91, 5.932, 6.282], [10.078, 6.995, 14.473], [2.235, 4.62, 11.623], [3.863, 5.801, 3.386], [1.302, 11.717, 9.17], [7.938, 7.926, 1.34], [8.628, 11.486, 3.619], [8.125, 6.632, 11.618], [13.232, 6.187, 0.65], [3.293, 5.08, 7.423], [6.986, 5.222, 9.53], [8.539, 10.25, 12.942], [2.597, 2.394, 8.172], [2.3, 14.61, 1.649], [13.847, 9.475, 1.493], [3.578, 8.68, 4.777], [3.601, 13.126, 8.667], [3.083, 10.795, 14.742], [10.598, 0.75, 3.031], [4.178, 6.473, 12.158], [6.641, 13.418, 12.48], [13.153, 6.082, 12.607], [7.46, 4.538, 1.097], [3.778, 3.158, 2.368], [8.676, 12.387, 0.812], [9.389, 10.234, 6.229], [9.426, 2.768, 4.495], [6.483, 5.838, 4.331], [6.066, 9.944, 3.821], [8.653, 6.423, 7.49], [10.031, 5.089, 3.157], [14.152, 12.073, 2.527], [11.069, 8.482, 4.955], [12.693, 5.616, 4.066], [11.658, 0.404, 12.324], [13.323, 14.495, 7.628], [3.843, 2.589, 10.627]]}}, "structure_relaxed_by_dft": {"cubic_cell_side_angstrom": 14.835, "positions_angstrom": {"As": [[4.218, 10.61, 7.835], [1.898, 7.564, 0.102], [7.099, 8.959, 6.362], [12.596, 6.707, 7.626], [13.146, 10.013, 5.928], [1.267, 8.174, 6.995], [7.764, 13.415, 5.727], [13.209, 11.993, 11.411], [14.711, 2.522, 13.923], [9.38, 1.254, 0.128], [8.748, 2.667, 9.343], [8.906, 4.666, 13.658], [14.038, 8.569, 12.543], [7.51, 2.087, 11.479], [13.248, 1.913, 4.756], [2.319, 10.114, 11.187], [11.353, 12.306, 1.149], [6.328, 1.521, 4.981], [6.566, 9.185, 14.175], [1.185, 14.623, 5.219], [1.111, 13.815, 13.292], [9.728, 13.613, 8.276], [4.555, 14.743, 13.592], [12.194, 3.549, 9.081]], "Se": [[5.595, 10.962, 0.66], [0.228, 2.181, 11.484], [11.264, 12.89, 12.558], [6.326, 0.19, 10.592], [3.919, 1.419, 5.301], [13.954, 3.512, 3.084], [13.634, 5.477, 9.498], [14.742, 11.699, 13.346], [4.977, 7.751, 6.823], [13.804, 8.893, 8.07], [10.012, 14.366, 5.999], [11.431, 9.96, 0.594], [13.464, 0.517, 14.477], [0.775, 5.67, 1.067], [6.62, 10.859, 7.814], [4.749, 14.22, 1.092], [8.032, 9.501, 10.85], [6.976, 14.363, 3.7], [0.625, 14.692, 11.045], [3.299, 12.867, 12.674], [14.673, 13.057, 6.496], [7.132, 4.269, 6.226], [4.053, 6.488, 0.075], [7.173, 2.034, 0.784], [6.614, 0.496, 7.115], [10.275, 0.768, 9.595], [10.624, 3.311, 14.624], [4.277, 9.465, 10.027], [11.876, 12.203, 3.551], [2.603, 13.118, 3.907], [10.692, 7.517, 8.871], [11.882, 12.726, 8.702], [11.091, 4.198, 7.037], [12.265, 9.738, 11.408], [14.741, 2.219, 6.592], [10.353, 3.979, 10.632], [2.061, 2.116, 14.723], [5.812, 3.853, 11.613], [0.474, 9.227, 5.008], [14.415, 0.212, 3.404], [0.811, 8.168, 10.703], [2.223, 9.101, 1.963]], "Te": [[0.924, 5.651, 6.319], [9.946, 7.042, 14.356], [2.222, 5.621, 11.393], [4.01, 5.762, 3.625], [1.286, 11.695, 9.245], [7.941, 7.935, 1.276], [8.865, 11.231, 3.888], [8.328, 6.982, 11.262], [13.125, 6.218, 0.586], [3.328, 4.764, 7.448], [7.05, 5.88, 9.116], [8.62, 10.503, 13.2], [2.995, 2.407, 8.713], [2.31, 14.812, 1.867], [13.807, 9.359, 1.46], [3.561, 8.362, 4.796], [3.609, 13.044, 8.638], [3.073, 10.827, 0.17], [10.756, 0.886, 2.393], [4.332, 7.032, 12.418], [6.752, 13.619, 12.679], [12.992, 6.116, 12.628], [7.349, 4.597, 0.971], [3.007, 2.487, 3.234], [8.706, 12.394, 1.015], [9.96, 10.213, 6.427], [9.464, 2.607, 4.08], [6.699, 5.693, 4.17], [6.318, 9.892, 3.987], [9.121, 6.143, 7.247], [10.117, 5.076, 3.037], [14.273, 11.824, 2.722], [11.362, 8.4, 4.883], [12.701, 5.466, 4.121], [11.776, 0.518, 12.448], [13.353, 0.088, 7.757], [3.361, 2.906, 11.506]]}}, "run_times": ["melt and quench on a learned NEP in LAMMPS, and an anneal on PET-MAD-S 1.6, 6 runs (97 to 103 atoms): 1,157 to 1,268 s each on 4 vCPUs (AMD EPYC).", "r²SCAN+rVV10 relaxation in VASP, 6 runs (97 to 103 atoms): 978 to 2,328 s each on 16 vCPUs (AMD EPYC, Intel Xeon).", "r²SCAN response to a field in VASP, 2 runs (97 to 103 atoms): 3,105 to 10,601 s each on 16 vCPUs (AMD EPYC).", "r²SCAN+rVV10 force constants in VASP (97 atoms): 567 s on 16 vCPUs (AMD EPYC).", "r²SCAN+rVV10 elastic constants in VASP, 6 runs (97 to 103 atoms): 816 to 2,480 s each on 16 vCPUs (AMD EPYC, Intel Xeon).", "HSE06 levels in VASP, 4 runs (97 to 103 atoms): 149 to 332 s each on 16 vCPUs (AMD EPYC).", "r²SCAN optical spectrum in VASP, 4 runs (97 to 103 atoms): 555 to 910 s each on 16 vCPUs (AMD EPYC).", "r²SCAN response to a field in VASP, with no result, 2 runs: 107 to 174 s each on 16 vCPUs (AMD EPYC)."]}